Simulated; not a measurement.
{"formula": "Ni(VO)2(PO4)2", "space_group": "P2_1/c", "property": "altermagnetism and spin splitting", "method": {"name": "r²SCAN+U (U = 2.4 eV on Ni and 1 eV on V)", "program": "dft", "known_error": "Its classing of a given order agreed with a second analysis for all 137 antiferromagnets in our tests, so it is as sure as the calculated order and structure."}, "notes": ["The remaining notes are on the crystal's structure and ground state.", "In our tests on oxides, the gap in r²SCAN with a U missed measured ones by 0.5 eV on average, and was about as often too wide as too narrow.", "r²SCAN+U can choose the wrong magnetic order, or give one to a crystal that really has none."], "structure": {"cell": {"a": 6.331, "b": 7.277, "c": 7.358, "beta": 89.92}, "sites": [["Ni", "2a", 0, 0, 0], ["V", "4e", 0.2568, 0.22, 0.3298], ["P", "4e", 0.2516, 0.6232, 0.127], ["O", "4e", 0.0585, 0.7469, 0.6211], ["O", "4e", 0.2224, 0.0042, 0.794], ["O", "4e", 0.2287, 0.1596, 0.1141], ["O", "4e", 0.2615, 0.5088, 0.9542], ["O", "4e", 0.4454, 0.7458, 0.1467]], "relaxed_in": "r²SCAN+U (U = 2.4 eV on Ni and 1 eV on V)", "starting_structure": "a calculated one from the Materials Project"}, "values": {"is_altermagnet": false, "largest_spin_moment_within_a_sphere_μB": 1.7, "best_other_order_less_best_altermagnet_meV_per_magnetic_atom": -2.9}, "ground_state": {"method": "r²SCAN+U", "program": "dft", "energy_above_hull_meV_per_atom": 0, "magnetic_order": "antiferromagnetic"}, "notes_on_the_results": {"notes": ["In the calculated order, spins are parallel out to 3.70 Å, and opposed in all of the V–V pairs at 4.91 Å and in none at 5.02 Å. The real crystal's pattern can be another.", "It isn't an altermagnet, since a translation takes one spin's atoms to the other's, which makes the two spins' bands the same at every k-point. Of the orders that were searched, the best altermagnet lies 2.9 meV per Ni or V atom higher. That compares the best order of each sort on the structure and k-points of the search's rougher runs, and so leaves out what each gains by relaxing."]}}